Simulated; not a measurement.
{"material": "ScP on 4H-SiC(000-1)", "family": "contacts to silicon carbide", "design": {"semiconductor": "4H-SiC", "face": "(000-1)", "contact": "ScP"}, "name": "ScP on 4H-SiC(000-1)", "semiconductor": "4H-SiC", "semiconductor_face": "(000-1)", "contact": "ScP", "contact_structure": "relaxed from COD 2310238", "contact_space_group": "Fm-3m", "spin": "none, so any magnetic order is left out", "terminating_element": null, "segregated_element": null, "method": "Periodic cells of alternating semiconductor and contact, each with two interfaces and its own orientation of the contact, which takes the strain. The learned potential PET-MAD chose each cell's endings and arrangement. Our DFT code then relaxed all but the semiconductor's middle in r²SCAN (PAW, 480 eV). A barrier joins r²SCAN's Fermi level to the bulk's HSE06 band edges through the electrostatic potential in that middle, with spin–orbit coupling in the valence edge. It is the named face's, and the interface energy is the mean of that face's and the opposite one's. The interface energy is against the bulk semiconductor and the strained contact, whose strain energy is the learned potential's, at the chemical potentials given, which are in the middle of any range that is left free, and against the pure element for any added atoms. That with no reservoir has each cell at the potentials that favour it least, of those that the two crystals allow. A relaxation has settled once its forces are under 0.12 eV/Å and the next step promises under 0.03 eV, or once they are under 0.35 eV/Å and two steps have gained under 0.03 eV.", "check_against_measurements": {"summary": "This method failed its comparison with measurements on such contacts. Against 8 published barriers of cleanly laid or reacted contacts on bare 6H-SiC, it was 0.39 eV off (root mean square), and 0.18 eV too high on average. Seven more, on oxygen-covered 3C-SiC, were 0.71 eV too low. Over all 15, the difference between two contacts was 0.51 eV off, which is worse than the 0.41 eV of predicting none, and had the right sign in only 12 of 23 pairs that differ by 0.2 eV or more. Most compounds, and interface energies, are unchecked. The calculated gaps are 0.11 to 0.14 eV under the measured ones in Hara's thesis (Kyoto University). So these values are this method's, and aren't known to be a real contact's.", "properties": {}}, "notes": ["on this polar face the barrier is rough, as the potential's slope in the semiconductor's middle is followed in a straight line to the face", "every interface is clean and at 0 K; the search lets the outer 3 to 4 Å of each crystal mix, which for a reactive metal can take up most or all of the contact, as that may be only 11 Å thick", "the search is short and can miss the lowest arrangement, and the barriers have no image lowering or band bending", "the k-mesh is shifted to leave out the zone's centre, so states at a band's very edge aren't sampled; a negative barrier means that the Fermi level lies in the band, and its size is rough", "VASP supplied the band edges' small steps from the k-mesh to the true extrema, and the spin–orbit shift", "the search could add or remove outer atoms, so the element that meets the contact needn't be the one that usually ends this face"], "electron_barrier_eV": 2.08, "hole_barrier_eV": 1.06, "hse06_band_gap_eV": 3.14, "interface_energy_J_per_m2": 2.03, "interface_energy_with_no_reservoir_J_per_m2": 2.86, "values_are": "means over the cells", "cells_without_a_result": 0, "barrier_standard_error_eV": 0.19, "barrier_standard_error_is": "from the 0.27 eV by which such a contact's cells usually scatter", "chemical_potentials_against_the_elements_eV": {"Si": -0.36, "C": -0.36, "Sc": -1.71, "P": -1.71}, "cells": [{"contact_face": "(100)", "contact_strains_percent": [0.2, -3.6], "area_angstrom2": 41.0, "formula": "C45P17Sc18Si46", "electron_barrier_eV": 2.27, "hole_barrier_eV": 0.87, "interface_energy_J_per_m2": 2.28, "rough_electron_barrier_at_the_opposite_face_eV": 1.16, "k_mesh": [6, 4, 1], "largest_force_eV_per_angstrom": 0.073, "relaxation_settled": true, "thickest_mixed_layer_angstrom": 0.0, "contact_atoms": 35, "contact_atoms_over_3.6_angstrom_from_the_semiconductors": 23, "structure_from_the_learned_potential": {"lattice_angstrom": [[4.614, 2.664, 0.0], [-6.152, 5.327, 0.0], [0.242, -2.249, 38.905]], "species": ["P", "P", "P", "Sc", "Sc", "Sc", "Sc", "Sc", "Sc", "P", "P", "Si", "Si", "Si", "Si", "Si", "Si", "C", "C", "C", "C", "C", "Si", "Si", "Si", "Si", "Si", "C", "C", "C", "C", "C", "Si", "Si", "Si", "Si", "Si", "C", "C", "C", "C", "C", "Si", "Si", "Si", "Si", "Si", "C", "C", "C", "C", "C", "Si", "Si", "Si", "Si", "Si", "C", "C", "C", "C", "C", "Si", "Si", "Si", "Si", "Si", "C", "C", "C", "C", "C", "Si", "Si", "Si", "Si", "Si", "C", "C", "C", "C", "C", "Si", "Si", "Si", "Si", "Si", "C", "C", "C", "C", "C", "Si", "Si", "Si", "Si", "Si", "C", "C", "C", "C", "C", "P", "P", "Sc", "Sc", "Sc", "P", "Sc", "Sc", "P", "P", "P", "Sc", "Sc", "Sc", "Sc", "P", "P", "P", "Sc", "Sc", "Sc", "P", "P", "P"], "cartesian_positions_angstrom": [[-3.101, 5.319, -15.688], [-0.558, 0.859, -15.629], [0.46, 4.422, -15.613], [-1.837, 3.075, -15.645], [1.742, 2.205, -15.652], [-0.787, 6.655, -15.618], [-3.066, 5.334, -13.159], [0.423, 4.39, -13.066], [-0.602, 0.838, -13.074], [-1.872, 3.035, -12.72], [1.69, 2.19, -12.719], [-0.741, 6.68, -12.442], [-1.587, 2.708, -10.458], [1.549, 2.604, -10.457], [-3.073, 5.333, -10.389], [-1.473, 7.915, -10.362], [-0.038, 5.426, -10.362], [3.087, 3.552, -9.905], [0.003, 3.565, -9.905], [-3.078, 3.555, -9.729], [-4.614, 6.216, -9.728], [-1.559, 6.207, -9.639], [3.076, 3.551, -7.917], [-0.002, 3.556, -7.917], [-4.612, 6.219, -7.853], [-3.073, 3.554, -7.853], [-1.538, 6.217, -7.799], [1.537, 4.427, -7.287], [-0.013, 1.785, -7.287], [-1.527, 4.427, -7.245], [3.069, 1.795, -7.246], [-4.604, 4.447, -7.227], [-0.006, 1.781, -5.364], [-4.609, 4.444, -5.338], [-3.079, 7.114, -5.347], [1.538, 4.434, -5.364], [-1.532, 4.433, -5.346], [1.534, 0.895, -4.726], [-3.073, 3.546, -4.726], [-1.54, 6.215, -4.725], [3.076, 3.557, -4.726], [0.004, 3.55, -4.727], [1.538, 0.888, -2.832], [-3.076, 3.552, -2.832], [-1.538, 6.215, -2.832], [3.076, 3.552, -2.832], [0.0, 3.552, -2.832], [-3.076, 5.327, -2.209], [-1.538, 2.664, -2.209], [0.0, 5.327, -2.209], [0.0, 0.0, -2.209], [1.538, 2.664, -2.209], [-3.076, 5.327, -0.315], [-1.538, 2.664, -0.315], [0.0, 5.327, -0.315], [0.0, 0.0, -0.315], [1.538, 2.664, -0.315], [1.538, 0.888, 0.315], [-3.076, 3.552, 0.315], [-1.538, 6.215, 0.315], [3.076, 3.552, 0.315], [0.0, 3.552, 0.315], [1.538, 0.888, 2.203], [-3.076, 3.552, 2.203], [-1.538, 6.215, 2.203], [3.076, 3.552, 2.203], [0.0, 3.552, 2.203], [0.0, 1.776, 2.826], [-4.614, 4.44, 2.826], [-3.076, 7.103, 2.826], [1.538, 4.44, 2.826], [-1.538, 4.44, 2.826], [-0.001, 1.774, 4.734], [-4.614, 4.442, 4.726], [-3.079, 7.105, 4.728], [1.538, 4.436, 4.728], [-1.535, 4.438, 4.726], [1.539, 0.886, 5.358], [-3.076, 3.551, 5.346], [-1.538, 6.214, 5.345], [3.074, 3.55, 5.357], [-0.0, 3.552, 5.359], [-3.066, 3.546, 7.238], [-1.535, 6.222, 7.238], [3.062, 3.541, 7.267], [1.534, 0.888, 7.267], [-0.0, 3.544, 7.268], [-1.542, 7.981, 7.858], [-1.546, 2.66, 7.858], [-3.059, 5.313, 7.859], [-0.001, 5.345, 7.859], [1.53, 2.656, 7.873], [-3.09, 5.334, 9.754], [0.002, 5.307, 9.754], [-0.002, 0.039, 9.784], [-1.5, 2.636, 9.784], [1.528, 2.654, 9.837], [-0.02, 3.583, 10.348], [-4.594, 6.176, 10.349], [3.073, 3.546, 10.362], [-1.546, 6.221, 10.414], [-3.07, 3.536, 10.415], [-1.836, 6.545, 12.279], [-2.932, 3.122, 12.281], [-0.527, 4.268, 12.53], [-4.255, 5.391, 12.533], [2.994, 3.498, 12.597], [0.671, 2.158, 12.864], [-2.887, 3.088, 15.216], [-1.838, 6.599, 15.225], [-4.153, 5.279, 15.245], [-0.574, 4.409, 15.246], [3.012, 3.507, 15.288], [0.71, 2.179, 15.364], [-0.57, 4.399, 17.924], [3.018, 3.506, 17.937], [-4.156, 5.281, 17.92], [0.709, 2.175, 17.997], [-1.852, 6.615, 17.908], [-2.876, 3.064, 17.898], [-2.871, 3.063, 20.56], [0.71, 2.176, 20.616], [-1.849, 6.609, 20.579], [3.019, 3.501, 20.636], [-4.159, 5.28, 20.622], [-0.567, 4.397, 20.632]]}, "structure_relaxed_in_r2scan": {"lattice_angstrom": [[4.614, 2.664, 0.0], [-6.152, 5.327, 0.0], [0.227, -2.25, 38.887]], "species": ["P", "P", "P", "Sc", "Sc", "Sc", "Sc", "Sc", "Sc", "P", "P", "Si", "Si", "Si", "Si", "Si", "Si", "C", "C", "C", "C", "C", "Si", "Si", "Si", "Si", "Si", "C", "C", "C", "C", "C", "Si", "Si", "Si", "Si", "Si", "C", "C", "C", "C", "C", "Si", "Si", "Si", "Si", "Si", "C", "C", "C", "C", "C", "Si", "Si", "Si", "Si", "Si", "C", "C", "C", "C", "C", "Si", "Si", "Si", "Si", "Si", "C", "C", "C", "C", "C", "Si", "Si", "Si", "Si", "Si", "C", "C", "C", "C", "C", "Si", "Si", "Si", "Si", "Si", "C", "C", "C", "C", "C", "Si", "Si", "Si", "Si", "Si", "C", "C", "C", "C", "C", "P", "P", "Sc", "Sc", "Sc", "P", "Sc", "Sc", "P", "P", "P", "Sc", "Sc", "Sc", "Sc", "P", "P", "P", "Sc", "Sc", "Sc", "P", "P", "P"], "cartesian_positions_angstrom": [[-3.088, 5.324, -15.674], [-0.54, 0.873, -15.62], [0.48, 4.428, -15.618], [-1.82, 3.089, -15.675], [1.767, 2.211, -15.681], [-0.777, 6.659, -15.624], [-3.04, 5.35, -13.152], [0.458, 4.385, -13.081], [-0.59, 0.868, -13.082], [-1.855, 3.052, -12.721], [1.716, 2.198, -12.716], [-0.707, 6.694, -12.503], [-1.595, 2.7, -10.432], [1.54, 2.597, -10.432], [-3.08, 5.326, -10.429], [-1.483, 7.918, -10.376], [-0.038, 5.413, -10.376], [3.077, 3.545, -9.882], [-0.006, 3.557, -9.883], [-3.09, 3.551, -9.728], [-4.621, 6.205, -9.727], [-1.563, 6.202, -9.661], [3.076, 3.549, -7.908], [-0.004, 3.555, -7.908], [-4.616, 6.21, -7.86], [-3.082, 3.553, -7.86], [-1.544, 6.212, -7.821], [1.535, 4.428, -7.276], [-0.012, 1.781, -7.276], [-1.534, 4.427, -7.245], [3.066, 1.787, -7.246], [-4.612, 4.441, -7.226], [-0.008, 1.779, -5.362], [-4.611, 4.442, -5.342], [-3.08, 7.11, -5.349], [1.536, 4.432, -5.362], [-1.535, 4.433, -5.349], [1.533, 0.893, -4.727], [-3.075, 3.546, -4.727], [-1.54, 6.214, -4.726], [3.074, 3.555, -4.727], [0.002, 3.549, -4.727], [1.538, 0.888, -2.832], [-3.076, 3.552, -2.832], [-1.538, 6.215, -2.832], [3.076, 3.552, -2.832], [0.0, 3.552, -2.832], [-3.076, 5.327, -2.209], [-1.538, 2.664, -2.209], [0.0, 5.327, -2.209], [0.0, 0.0, -2.209], [1.538, 2.664, -2.209], [-3.076, 5.327, -0.315], [-1.538, 2.664, -0.315], [0.0, 5.327, -0.315], [0.0, 0.0, -0.315], [1.538, 2.664, -0.315], [1.538, 0.888, 0.315], [-3.076, 3.552, 0.315], [-1.538, 6.215, 0.315], [3.076, 3.552, 0.315], [0.0, 3.552, 0.315], [1.538, 0.888, 2.203], [-3.076, 3.552, 2.203], [-1.538, 6.215, 2.203], [3.076, 3.552, 2.203], [0.0, 3.552, 2.203], [0.0, 1.776, 2.826], [-4.614, 4.44, 2.826], [-3.076, 7.103, 2.826], [1.538, 4.44, 2.826], [-1.538, 4.44, 2.826], [0.0, 1.775, 4.729], [-4.615, 4.439, 4.725], [-3.078, 7.104, 4.725], [1.538, 4.437, 4.725], [-1.538, 4.438, 4.725], [1.54, 0.885, 5.353], [-3.078, 3.55, 5.349], [-1.541, 6.214, 5.349], [3.075, 3.551, 5.352], [-0.0, 3.554, 5.353], [-3.07, 3.548, 7.24], [-1.537, 6.221, 7.24], [3.068, 3.546, 7.254], [1.533, 0.888, 7.251], [-0.0, 3.546, 7.252], [-1.538, 7.985, 7.856], [-1.542, 2.666, 7.857], [-3.067, 5.317, 7.865], [-0.003, 5.338, 7.865], [1.53, 2.657, 7.864], [-3.088, 5.335, 9.76], [0.002, 5.311, 9.761], [-0.017, 0.034, 9.767], [-1.515, 2.629, 9.769], [1.543, 2.665, 9.798], [-0.01, 3.557, 10.347], [-4.614, 6.2, 10.345], [3.072, 3.547, 10.351], [-1.548, 6.226, 10.4], [-3.071, 3.535, 10.404], [-1.835, 6.568, 12.273], [-2.922, 3.106, 12.275], [-0.556, 4.327, 12.55], [-4.21, 5.34, 12.55], [3.008, 3.507, 12.595], [0.694, 2.17, 12.658], [-2.879, 3.084, 15.288], [-1.841, 6.607, 15.3], [-4.15, 5.284, 15.219], [-0.568, 4.408, 15.22], [3.022, 3.512, 15.242], [0.716, 2.182, 15.291], [-0.564, 4.398, 17.948], [3.024, 3.51, 17.951], [-4.156, 5.292, 17.94], [0.714, 2.18, 17.922], [-1.848, 6.62, 17.906], [-2.872, 3.068, 17.896], [-2.868, 3.071, 20.558], [0.713, 2.181, 20.588], [-1.845, 6.613, 20.585], [3.022, 3.508, 20.601], [-4.153, 5.287, 20.594], [-0.562, 4.401, 20.607]]}}, {"contact_face": "(111)", "contact_strains_percent": [-5.6, -5.6], "area_angstrom2": 32.8, "formula": "C36P12Sc15Si36", "electron_barrier_eV": 1.89, "hole_barrier_eV": 1.24, "interface_energy_J_per_m2": 1.78, "rough_electron_barrier_at_the_opposite_face_eV": 1.77, "k_mesh": [6, 6, 1], "largest_force_eV_per_angstrom": 0.083, "relaxation_settled": true, "thickest_mixed_layer_angstrom": 0.0, "contact_atoms": 27, "contact_atoms_over_3.6_angstrom_from_the_semiconductors": 18, "structure_from_the_learned_potential": {"lattice_angstrom": [[6.152, 0.0, 0.0], [3.076, 5.327, 0.0], [3.603, 2.633, 37.781]], "species": ["Sc", "Sc", "Sc", "P", "P", "P", "Sc", "Sc", "Sc", "Si", "Si", "Si", "Si", "C", "C", "C", "C", "Si", "Si", "Si", "Si", "C", "C", "C", "C", "Si", "Si", "Si", "Si", "C", "C", "C", "C", "Si", "Si", "Si", "Si", "C", "C", "C", "C", "Si", "Si", "Si", "Si", "C", "C", "C", "C", "Si", "Si", "Si", "Si", "C", "C", "C", "C", "Si", "Si", "Si", "Si", "C", "C", "C", "C", "Si", "Si", "Si", "Si", "C", "C", "C", "C", "Si", "Si", "Si", "Si", "C", "C", "C", "C", "Sc", "Sc", "Sc", "P", "P", "P", "Sc", "Sc", "Sc", "P", "P", "P", "Sc", "Sc", "Sc", "P", "P", "P"], "cartesian_positions_angstrom": [[2.531, 2.672, -15.96], [5.671, 0.884, -15.956], [5.649, 4.497, -15.962], [4.617, 2.683, -14.46], [7.691, 4.459, -14.311], [1.541, 0.911, -14.254], [3.62, 4.328, -12.821], [6.536, 2.734, -12.81], [3.694, 0.994, -12.815], [4.614, 2.669, -10.436], [1.645, 2.641, -10.395], [6.124, 0.105, -10.396], [6.08, 5.255, -10.399], [4.541, 0.895, -9.784], [6.189, 3.49, -9.785], [3.117, 3.619, -9.78], [1.54, 0.891, -9.714], [4.586, 0.895, -7.881], [3.092, 3.578, -7.879], [6.164, 3.53, -7.88], [1.539, 0.891, -7.848], [7.689, 4.444, -7.268], [4.633, 4.438, -7.253], [6.137, 1.765, -7.254], [3.07, 1.798, -7.252], [3.075, 1.784, -5.353], [4.621, 4.439, -5.354], [6.147, 1.773, -5.354], [7.69, 4.441, -5.359], [4.61, 0.888, -4.725], [6.155, 3.549, -4.724], [1.538, 0.889, -4.726], [3.078, 3.558, -4.725], [4.614, 0.888, -2.832], [6.152, 3.552, -2.832], [1.538, 0.888, -2.832], [3.076, 3.552, -2.832], [0.0, 0.0, -2.209], [7.69, 2.664, -2.209], [6.152, 5.327, -2.209], [4.614, 2.664, -2.209], [0.0, 0.0, -0.315], [7.69, 2.664, -0.315], [6.152, 5.327, -0.315], [4.614, 2.664, -0.315], [4.614, 0.888, 0.315], [6.152, 3.552, 0.315], [1.538, 0.888, 0.315], [3.076, 3.552, 0.315], [4.614, 0.888, 2.203], [6.152, 3.552, 2.203], [1.538, 0.888, 2.203], [3.076, 3.552, 2.203], [3.076, 1.776, 2.826], [4.614, 4.44, 2.826], [6.152, 1.776, 2.826], [7.69, 4.44, 2.826], [3.075, 1.777, 4.725], [4.612, 4.437, 4.725], [6.151, 1.775, 4.722], [7.692, 4.439, 4.725], [4.613, 0.888, 5.352], [6.152, 3.55, 5.351], [1.537, 0.886, 5.351], [3.076, 3.55, 5.363], [4.62, 0.892, 7.242], [1.528, 0.888, 7.241], [6.154, 3.54, 7.241], [3.075, 3.549, 7.26], [3.075, -0.003, 7.848], [6.147, 0.006, 7.867], [1.531, 2.652, 7.868], [4.623, 2.66, 7.867], [6.152, 5.325, 9.723], [3.066, 5.301, 9.78], [1.564, 2.665, 9.781], [4.599, 2.681, 9.781], [3.076, 3.549, 10.33], [1.534, 0.864, 10.452], [6.172, 3.554, 10.454], [4.6, 0.9, 10.456], [6.164, 1.77, 12.03], [6.171, 5.317, 12.318], [3.098, 3.54, 12.494], [2.015, 1.747, 13.829], [5.155, 0.044, 13.829], [5.188, 3.509, 13.835], [7.208, 3.553, 15.466], [4.106, 1.767, 15.465], [4.125, 5.304, 15.467], [6.17, 1.769, 17.028], [3.096, 3.54, 17.049], [6.168, 5.316, 17.041], [8.222, 5.32, 18.636], [2.065, 1.765, 18.645], [5.147, 3.539, 18.65], [7.206, 3.551, 20.236], [4.106, 5.32, 20.236], [4.12, 1.752, 20.236]]}, "structure_relaxed_in_r2scan": {"lattice_angstrom": [[6.152, 0.0, 0.0], [3.076, 5.327, 0.0], [3.604, 2.634, 37.78]], "species": ["Sc", "Sc", "Sc", "P", "P", "P", "Sc", "Sc", "Sc", "Si", "Si", "Si", "Si", "C", "C", "C", "C", "Si", "Si", "Si", "Si", "C", "C", "C", "C", "Si", "Si", "Si", "Si", "C", "C", "C", "C", "Si", "Si", "Si", "Si", "C", "C", "C", "C", "Si", "Si", "Si", "Si", "C", "C", "C", "C", "Si", "Si", "Si", "Si", "C", "C", "C", "C", "Si", "Si", "Si", "Si", "C", "C", "C", "C", "Si", "Si", "Si", "Si", "C", "C", "C", "C", "Si", "Si", "Si", "Si", "C", "C", "C", "C", "Sc", "Sc", "Sc", "P", "P", "P", "Sc", "Sc", "Sc", "P", "P", "P", "Sc", "Sc", "Sc", "P", "P", "P"], "cartesian_positions_angstrom": [[2.537, 2.671, -15.979], [5.664, 0.891, -15.978], [5.643, 4.489, -15.98], [4.616, 2.681, -14.473], [7.691, 4.46, -14.322], [1.538, 0.909, -14.242], [3.603, 4.312, -12.825], [6.53, 2.752, -12.816], [3.707, 0.991, -12.82], [4.613, 2.67, -10.435], [1.652, 2.652, -10.407], [6.109, 0.107, -10.405], [6.086, 5.242, -10.408], [4.54, 0.897, -9.77], [6.187, 3.488, -9.771], [3.117, 3.618, -9.766], [1.54, 0.891, -9.724], [4.584, 0.894, -7.875], [3.095, 3.58, -7.873], [6.166, 3.527, -7.875], [1.54, 0.89, -7.857], [7.69, 4.443, -7.256], [4.637, 4.439, -7.243], [6.14, 1.762, -7.244], [3.069, 1.799, -7.243], [3.074, 1.785, -5.351], [4.622, 4.439, -5.351], [6.146, 1.772, -5.351], [7.69, 4.441, -5.355], [4.609, 0.888, -4.721], [6.155, 3.549, -4.721], [1.538, 0.89, -4.722], [3.078, 3.558, -4.721], [4.614, 0.888, -2.832], [6.152, 3.552, -2.832], [1.538, 0.888, -2.832], [3.076, 3.552, -2.832], [0.0, 0.0, -2.209], [7.69, 2.664, -2.209], [6.152, 5.327, -2.209], [4.614, 2.664, -2.209], [0.0, 0.0, -0.315], [7.69, 2.664, -0.315], [6.152, 5.327, -0.315], [4.614, 2.664, -0.315], [4.614, 0.888, 0.315], [6.152, 3.552, 0.315], [1.538, 0.888, 0.315], [3.076, 3.552, 0.315], [4.614, 0.888, 2.203], [6.152, 3.552, 2.203], [1.538, 0.888, 2.203], [3.076, 3.552, 2.203], [3.076, 1.776, 2.826], [4.614, 4.44, 2.826], [6.152, 1.776, 2.826], [7.69, 4.44, 2.826], [3.075, 1.776, 4.722], [4.614, 4.437, 4.722], [6.152, 1.775, 4.72], [7.691, 4.439, 4.722], [4.613, 0.888, 5.35], [6.153, 3.551, 5.35], [1.538, 0.885, 5.35], [3.076, 3.55, 5.358], [4.621, 0.893, 7.238], [1.53, 0.888, 7.238], [6.155, 3.541, 7.238], [3.076, 3.55, 7.256], [3.077, -0.002, 7.849], [6.147, 0.008, 7.864], [1.533, 2.653, 7.864], [4.625, 2.661, 7.864], [6.152, 5.325, 9.718], [3.071, 5.299, 9.774], [1.565, 2.669, 9.774], [4.597, 2.679, 9.774], [3.077, 3.549, 10.32], [1.536, 0.864, 10.454], [6.173, 3.556, 10.454], [4.598, 0.9, 10.456], [6.162, 1.768, 12.01], [6.167, 5.316, 12.312], [3.096, 3.539, 12.496], [2.019, 1.747, 13.835], [5.15, 0.038, 13.833], [5.182, 3.511, 13.84], [7.206, 3.549, 15.48], [4.104, 1.769, 15.48], [4.12, 5.302, 15.48], [6.169, 1.767, 17.028], [3.094, 3.539, 17.053], [6.166, 5.316, 17.04], [8.22, 5.319, 18.63], [2.065, 1.765, 18.645], [5.145, 3.54, 18.651], [7.203, 3.549, 20.231], [4.108, 5.321, 20.231], [4.119, 1.754, 20.232]]}}], "notes_on_the_results": {"notes": ["the search could add or remove atoms at the chemical potentials given, as if from a reservoir, and the interface energy includes what that gained; had the two crystals been their only source, with pure elements left over, the same cells would give 2.86 J/m², or less if those elements reacted in turn"]}, "run_times": ["structure search with the learned potential PET-MAD, 2 runs (99 to 126 atoms): 666 to 754 s each on 16 vCPUs (AMD EPYC).", "r²SCAN relaxation in our DFT code, 2 runs (99 to 126 atoms): 103 to 127 s each on 16 vCPUs (AMD EPYC, Intel Xeon).", "r²SCAN single point in our DFT code (126 atoms): 301 s on 16 vCPUs (AMD EPYC).", "r²SCAN single point in our DFT code (99 atoms): 86 s on 16 vCPUs (AMD EPYC)."]}